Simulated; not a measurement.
{"material": "amorphous Hf₄₄Zr₄₀Y₁₆ oxide", "nominal_atomic_percent": {"Hf": 15.07, "O": 65.75, "Y": 5.48, "Zr": 13.7}, "how_its_cells_were_made": "The learned potential PET-MAD-S 1.6 cooled 6 melts of about 101 atoms (starting temperature 4300 to 4400 K) at 95 to 290 K/ps, with its pressure corrected to DFT's, to 45% of their starting temperature, and then to 300 K in a few ps. VASP, in r²SCAN+rVV10 without spin, then relaxed each glass's atoms and volume at 0 K. Springs kept the hot anions from pairing. So fast a quench leaves more disorder than a real glass has, and the composition may really crystallise or unmix.", "cell": "Number 5 of 6. One cell's values scatter about the glass's.", "atoms_in_the_cell": {"Hf": 15, "O": 67, "Y": 6, "Zr": 14}, "structure": {"method": "A learned potential's quench, last relaxed in r²SCAN+rVV10 by our DFT code.", "cubic_cell_side_angstrom": 10.93, "positions_angstrom": {"Hf": [[8.16, 10.77, 8.3], [1.83, 7.15, 8.58], [0.03, 9.56, 5.59], [0.24, 9.93, 9.38], [2.38, 4.03, 7.02], [4.23, 2.63, 1.19], [6.06, 10.6, 2.56], [3.3, 5.35, 2.7], [2.88, 0.18, 7.38], [0.27, 6.16, 4.72], [9.13, 7.6, 7.3], [9.48, 5.24, 9.23], [8.93, 8.24, 3.31], [2.43, 0.13, 0.55], [5.97, 7.22, 3.41]], "O": [[1.87, 2.07, 4.11], [1.94, 0.16, 9.2], [1.21, 8.35, 9.99], [2.86, 6.21, 6.83], [9.99, 0.72, 8.65], [3.95, 3.43, 8.33], [7.45, 0.89, 6.7], [0.68, 4.4, 5.88], [7.53, 2.78, 4.05], [7.8, 4.26, 9.61], [8.82, 6.49, 0.06], [6.79, 5.89, 4.78], [9.97, 9.91, 3.88], [9.48, 2.8, 5.72], [9.99, 1.64, 3.41], [10.7, 9.05, 7.49], [5.22, 7.83, 6.75], [10.7, 4.92, 10.83], [10.51, 6.99, 2.88], [5.35, 3.74, 10.72], [10.07, 0.39, 6.05], [0.39, 10.86, 0.25], [8.08, 0.3, 2.77], [4.71, 10.71, 8.05], [3.14, 4.45, 0.79], [1.67, 2.04, 7.21], [3.95, 1.02, 5.76], [7.81, 7.06, 8.74], [4.16, 6.58, 4.34], [9.19, 9.39, 9.62], [8.16, 4.27, 1.68], [3.75, 3.97, 5.64], [5.15, 6.1, 1.87], [1.47, 10.63, 2.49], [6.45, 3.7, 6.41], [3.85, 9.65, 0.03], [9.67, 4.91, 4.03], [1.77, 10.48, 5.69], [4.42, 3.56, 2.98], [2.67, 7.02, 1.77], [2.15, 2.05, 0.92], [3.7, 6.97, 9.71], [1.96, 5.03, 8.89], [9.68, 7.67, 5.29], [8.86, 5.52, 6.92], [6.95, 1.12, 9.37], [7.06, 8.88, 4.04], [4.08, 0.58, 2.42], [6.67, 9.37, 9.13], [7.98, 9.25, 6.89], [10.73, 6.65, 8.28], [6.08, 7.43, 10.78], [6.28, 0.51, 4.43], [1.31, 7.89, 5.01], [4.12, 1.24, 10.59], [5.07, 8.76, 2.35], [9.24, 9.16, 1.5], [2.61, 8.83, 7.52], [10.89, 3.68, 2.04], [1.52, 5.09, 3.59], [5.5, 5.5, 8.54], [4.11, 9.52, 4.78], [6.18, 1.7, 1.58], [6.7, 10.04, 0.68], [9.49, 1.58, 0.82], [10.37, 3.44, 8.74], [7.7, 6.98, 2.27]], "Y": [[0.26, 2.8, 0.02], [6.82, 5.37, 0.42], [5.9, 10.05, 6.08], [6.26, 3.13, 8.61], [5.11, 5.53, 6.24], [5.25, 2.53, 4.8]], "Zr": [[8.15, 4.46, 5.38], [3.77, 4.84, 9.78], [3.2, 8.03, 5.7], [7.96, 8.46, 10.9], [5.47, 10.82, 10.06], [10.25, 0.0, 2.02], [2.78, 0.31, 4.01], [4.12, 7.81, 0.8], [8.03, 2.29, 2.02], [10.59, 2.1, 7.28], [5.8, 7.49, 8.7], [9.85, 5.44, 1.7], [8.47, 1.01, 4.83], [0.28, 3.2, 3.98]]}}, "density": {"method": "The volume that VASP's r²SCAN+rVV10 gave after the learned potential's quench.", "known_error": "It was 4% from the measured density (root mean square) in 45 oxide glasses and dense films.", "g_per_cm3": 7.07}, "thermal_conductivity": {"method": "Calculated by the harmonic theory of Allen and Feldman, in r²SCAN+rVV10 without spin, by our plane-wave PAW DFT code. That relaxed the cell's atoms again at its volume, to 0.003 eV/Å, and found its force constants by perturbation theory, at 500 eV and Γ. They were interpolated to 4×4×4 wavevectors, with the long-ranged forces of the Born charges. A mode's diffusivity sums its couplings to the others by the heat flux, and we gave that sum's delta function a Gaussian's standard deviation of 1.1 meV, which is four spacings of the lower half of the modes. The modes have Bose–Einstein statistics, and the structure is frozen at every temperature. Anharmonicity, the long free paths of sound waves, any electrons' heat and a film's interfaces are left out.", "known_error": "It usually reads low, and it failed its check on films. For about 55 bulk oxide glasses at room temperature, it gave a median 0.8 of the measured value, and 0.65 to 1.1 for eight in ten. About a quarter of those were measured as diffusivities, which we multiplied by our own heat capacities. For 19 oxide and nitride films the median was 0.8 too, but that range was 0.5 to 1.6, and it predicted the changes between one laboratory's films no better than assuming none. In–Zn and In–Ga–Zn oxides read 0.45 to 0.75, and no oxide of Hf or Zr could be checked. Other temperatures are nearly unchecked, and the cold values can be much lower still, as Si₃N₄'s was at 100 K.", "at_300_k_w_per_m_k": 0.866, "along_x_y_and_z_at_300_k_w_per_m_k": [0.862, 0.882, 0.855], "by_temperature_w_per_m_k": {"100 K": 0.428, "150 K": 0.596, "200 K": 0.719, "250 K": 0.805, "300 K": 0.866, "400 K": 0.942, "500 K": 0.983, "600 K": 1.01}}, "dielectric_response": {"method": "Perturbation theory in r²SCAN+rVV10 by our DFT code, on a shifted 2×2×2 mesh, with the ions' part from the harmonic modes at Γ. One soft mode can dominate that part in a cell.", "known_error": "These weren't themselves checked against measurements. In 356 oxide cells both constants were a median 2% above those of a method in VASP, whose static constant erred by about 25% against measured oxides. That one was 1.6 to 1.8 times too high for five of nine films with much La or Zr, and only 0.4 to 0.6 of the four highest measured constants, those of Nb₂O₅, SrTa₂O₆, LaLuO₃ and a bismuth borate.", "electronic_dielectric_constant": 4.4, "static_dielectric_constant": 23.0, "mean_born_charges_e": {"Hf": 5.06, "O": -2.54, "Y": 3.88, "Zr": 5.06}}, "notes_on_the_results": {"remarks": ["1 of the 6 melts showed Bragg peaks at first, and ended amorphous only when cooled again, faster."]}, "run_times": ["r²SCAN+rVV10 relaxation, perturbation theory with a field and Allen–Feldman sums in our DFT code (102 atoms): 768 s on 16 vCPUs (AMD EPYC)."]}